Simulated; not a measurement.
{"material": "Hf₅Ga₃ on In₂AsP(001)", "family": "metallic compounds on III–V and II–VI semiconductors", "design": {"semiconductor": "In2AsP", "face": "(001)", "contact": "Hf5Ga3"}, "name": "Hf₅Ga₃ on In₂AsP(001)", "semiconductor": "In2AsP", "semiconductor_face": "(001)", "contact": "Hf5Ga3", "contact_structure": "relaxed from COD 1523286", "contact_space_group": "P6_3/mcm", "spin": "none, so any magnetic order is left out", "terminating_element": null, "segregated_element": null, "method": "Periodic cells of alternating semiconductor and contact, each with two interfaces and its own orientation of the contact, which takes the strain. The learned potential PET-MAD chose each cell's endings and arrangement. Our DFT code then relaxed all but the semiconductor's middle in r²SCAN (PAW, 480 eV). A barrier joins r²SCAN's Fermi level to the bulk's HSE06 band edges through the electrostatic potential in that middle, with spin–orbit coupling in the valence edge. It and the interface energy are means of the cell's two interfaces. The interface energy is against the bulk semiconductor and the strained contact, whose strain energy is the learned potential's, at the chemical potentials given, which are in the middle of any range that is left free, and against the pure element for any added atoms. That with no reservoir has each cell at the potentials that favour it least, of those that the two crystals allow with the difference between the two mixed elements held as given. A relaxation has settled once its forces are under 0.12 eV/Å and the next step promises under 0.03 eV, or once they are under 0.35 eV/Å and two steps have gained under 0.03 eV.", "check_against_measurements": {"summary": "This method failed its comparison with measurements on such contacts. Against 47 published barriers of cleanly laid contacts on III–V crystals, nearly all pure metals and two on an antimony-covered face, it was 0.30 eV off (root mean square), and 0.19 eV too low on average. The difference between two contacts on one crystal was 0.22 eV off, which is worse than the 0.17 eV of predicting none, though the difference between two semiconductors under one metal did beat that. These compounds, the ordered alloys and interface energies are unchecked. So these values are this method's, and aren't known to be a real contact's.", "properties": {}}, "notes": ["arsenic's chemical potential is against its layers as r²SCAN relaxed them, which lie much further apart than in grey arsenic", "every interface is clean and at 0 K; the search lets the outer 3 to 4 Å of each crystal mix, which for a reactive metal can take up most or all of the contact, as that may be only 11 Å thick", "the search is short and can miss the lowest arrangement, and the barriers have no image lowering or band bending", "the k-mesh is shifted to leave out the zone's centre, so states at a band's very edge aren't sampled; a negative barrier means that the Fermi level lies in the band, and its size is rough", "VASP supplied the band edges' small steps from the k-mesh to the true extrema, and the spin–orbit shift", "the two mixed elements' chemical potentials differ as the energies of formation of InAs and InP do, or as nearly as the contact allows", "In₂AsP is an ordered crystal, which stands for the alloy with equal parts"], "caution": "Some of these results are doubtful; see the notes after them.", "electron_barrier_eV": 0.01, "hole_barrier_eV": 0.74, "hse06_band_gap_eV": 0.75, "interface_energy_J_per_m2": -0.25, "interface_energy_with_no_reservoir_J_per_m2": 0.28, "values_are": "means over the cells", "cells_without_a_result": 0, "barrier_standard_error_eV": 0.15, "barrier_standard_error_is": "from the difference between a cell's two interfaces", "chemical_potentials_against_the_elements_eV": {"In": -0.37, "As": -0.39, "P": -0.37, "Hf": -0.41, "Ga": -0.68}, "cells": [{"contact_face": "(11-21)", "contact_strains_percent": [-2.6, -3.2], "area_angstrom2": 90.2, "formula": "As26Ga23Hf47In45P26", "electron_barrier_eV": -0.0, "hole_barrier_eV": 0.75, "interface_energy_J_per_m2": -0.17, "rough_electron_barriers_at_the_semiconductors_upper_and_lower_faces_from_the_field_in_its_middle_eV": [-0.13, 0.13], "k_mesh": [4, 4, 1], "largest_force_eV_per_angstrom": 0.103, "relaxation_settled": true, "thickest_mixed_layer_angstrom": 1.6, "contact_atoms": 70, "contact_atoms_over_3.6_angstrom_from_the_semiconductors": 38, "structure_from_the_learned_potential": {"lattice_angstrom": [[-8.495, 4.248, 0.0], [-4.247, -8.496, 0.0], [-3.511, 0.909, 43.001]], "species": ["Hf", "Ga", "Ga", "Ga", "Hf", "Hf", "Ga", "P", "Ga", "Hf", "Hf", "Hf", "Hf", "Hf", "Hf", "P", "Hf", "P", "P", "P", "P", "In", "In", "In", "In", "In", "As", "As", "As", "As", "As", "In", "In", "In", "In", "In", "P", "P", "P", "P", "P", "In", "In", "In", "In", "In", "As", "As", "As", "As", "As", "In", "In", "In", "In", "In", "P", "P", "P", "P", "P", "In", "In", "In", "In", "In", "As", "As", "As", "As", "As", "In", "In", "In", "In", "In", "P", "P", "P", "P", "P", "In", "In", "In", "In", "In", "As", "As", "As", "As", "As", "In", "In", "In", "In", "In", "P", "P", "P", "P", "P", "In", "In", "In", "In", "In", "As", "Hf", "As", "As", "As", "As", "As", "Hf", "Hf", "Hf", "Hf", "Hf", "Hf", "Hf", "Ga", "Ga", "Ga", "Hf", "Hf", "Ga", "Ga", "Ga", "Hf", "Hf", "Hf", "Hf", "Hf", "Hf", "Hf", "Hf", "Ga", "Ga", "Ga", "Hf", "Hf", "Ga", "Ga", "Ga", "Hf", "Hf", "Hf", "Hf", "Hf", "Hf", "Hf", "Hf", "Ga", "Ga", "Ga", "Hf", "Hf", "Ga", "Ga", "Ga", "Hf", "Hf", "Hf", "Hf", "Hf", "Hf", "Hf"], "cartesian_positions_angstrom": [[-2.741, -3.117, -17.071], [-5.366, -3.753, -16.822], [-8.683, 2.074, -16.743], [-10.378, -1.529, -16.772], [-7.898, -2.627, -16.198], [-11.784, -3.927, -16.196], [-9.214, -4.954, -16.171], [-5.756, -6.986, -15.857], [-6.548, -0.063, -15.887], [-4.008, 0.841, -15.508], [-3.839, -5.45, -14.767], [-1.53, -1.022, -14.634], [-4.926, -2.12, -14.644], [-9.072, -0.207, -14.644], [-6.82, -4.834, -14.56], [-10.204, -2.573, -14.575], [-6.763, 2.239, -14.473], [-2.732, -3.223, -14.349], [-7.291, -2.28, -13.64], [-8.664, -6.179, -13.385], [-8.631, 1.961, -12.923], [-4.121, -0.168, -12.352], [-4.212, -7.797, -12.354], [-4.476, -4.577, -12.043], [-8.477, -3.983, -11.9], [-8.436, -0.266, -11.655], [-2.042, 0.033, -10.665], [-10.723, -4.149, -10.612], [-6.139, -0.024, -10.5], [-2.282, -4.306, -10.476], [-6.405, -4.254, -10.321], [-6.37, 2.155, -9.002], [-10.637, -2.136, -8.907], [-6.389, -6.476, -8.934], [-6.344, -2.071, -8.887], [-2.119, -2.086, -9.021], [-8.495, -6.372, -7.501], [-8.495, -2.124, -7.501], [-4.247, -6.372, -7.501], [-4.247, -2.124, -7.501], [-8.495, 2.124, -7.501], [-8.495, -4.248, -6.048], [-8.495, 0.0, -6.048], [-4.247, -4.248, -6.048], [-4.247, 0.0, -6.048], [0.0, 0.0, -6.048], [-10.618, -4.248, -4.501], [-10.618, 0.0, -4.501], [-6.371, -4.248, -4.501], [-6.371, 0.0, -4.501], [-2.124, 0.0, -4.501], [-6.371, 2.124, -2.952], [-10.618, -2.124, -2.952], [-6.371, -6.372, -2.952], [-6.371, -2.124, -2.952], [-2.124, -2.124, -2.952], [-8.495, -6.372, -1.5], [-8.495, -2.124, -1.5], [-4.247, -6.372, -1.5], [-4.247, -2.124, -1.5], [-8.495, 2.124, -1.5], [-8.495, -4.248, -0.047], [-8.495, 0.0, -0.047], [-4.247, -4.248, -0.047], [-4.247, 0.0, -0.047], [0.0, 0.0, -0.047], [-10.618, -4.248, 1.5], [-10.618, 0.0, 1.5], [-6.371, -4.248, 1.5], [-6.371, 0.0, 1.5], [-2.124, 0.0, 1.5], [-6.371, 2.124, 3.048], [-10.618, -2.124, 3.048], [-6.371, -6.372, 3.048], [-6.371, -2.124, 3.048], [-2.124, -2.124, 3.048], [-8.495, -6.372, 4.501], [-8.495, -2.124, 4.501], [-4.247, -6.372, 4.501], [-4.247, -2.124, 4.501], [-8.495, 2.124, 4.501], [-8.495, -4.248, 5.954], [-8.495, 0.0, 5.954], [-4.247, -4.248, 5.954], [-4.247, 0.0, 5.954], [0.0, 0.0, 5.954], [-10.618, -4.248, 7.501], [-10.618, 0.0, 7.501], [-6.371, -4.248, 7.501], [-6.371, 0.0, 7.501], [-2.124, 0.0, 7.501], [-6.339, 2.117, 8.978], [-10.661, -2.146, 9.044], [-6.352, -6.372, 9.082], [-6.418, -2.117, 9.056], [-2.041, -2.102, 9.027], [-8.377, 2.358, 10.46], [-4.215, -2.162, 10.415], [-4.294, 1.906, 10.487], [-8.572, -2.2, 10.558], [-4.245, -6.482, 10.593], [-8.558, 0.145, 11.628], [-4.021, -4.29, 11.811], [-4.188, -0.18, 12.015], [-12.516, -4.173, 12.378], [-9.427, -5.467, 12.582], [-1.93, -2.923, 13.101], [-8.451, -2.7, 13.116], [-6.606, -0.862, 13.388], [-5.951, -3.729, 13.568], [-2.606, 1.022, 13.925], [-10.892, -1.851, 14.035], [-7.556, 1.833, 14.778], [-3.646, -3.754, 14.883], [-7.634, -5.145, 14.983], [-10.794, -4.403, 14.966], [-8.872, -0.268, 14.981], [-1.36, -1.172, 14.972], [-5.217, 0.688, 15.045], [-6.284, -2.184, 15.889], [-8.809, -2.929, 16.203], [-3.762, -1.405, 16.368], [-5.373, -4.973, 16.656], [-11.338, -1.682, 16.723], [-2.541, 1.206, 16.729], [-4.245, -8.282, 16.934], [-10.185, 0.834, 17.124], [-4.987, 2.452, 17.187], [-7.606, 1.751, 17.53], [-8.298, -1.303, 18.316], [-5.209, -0.325, 18.36], [-10.42, -3.81, 18.319], [-1.986, -0.949, 18.424], [-7.248, -4.372, 18.413], [-4.216, -3.394, 18.476], [-4.836, -6.539, 19.238], [-3.166, 1.312, 19.532], [-10.867, -1.318, 19.543], [-8.149, 3.452, 19.894], [-9.733, 1.158, 20.003], [-5.544, 2.584, 20.048], [-7.117, 0.302, 20.196], [-8.68, -3.413, 20.536], [-3.615, -1.775, 20.59], [-6.204, -2.426, 20.914], [-6.847, -5.563, 21.703], [-3.792, -4.576, 21.712], [-4.751, 0.487, 21.718], [-9.124, -0.943, 21.741], [-1.565, -0.145, 21.731], [-11.262, -3.402, 21.75], [-7.658, 1.958, 22.519], [-1.749, -2.906, 22.83], [-9.455, -5.522, 22.866], [-6.755, -0.76, 23.226], [-8.292, -3.054, 23.354], [-4.156, -1.65, 23.405], [-5.696, -3.945, 23.567], [-2.984, 0.807, 23.917], [-10.682, -1.812, 23.95], [-4.768, -6.717, 24.185], [-1.138, -1.329, 25.011], [-10.811, -4.609, 25.11], [-3.294, -3.744, 25.009], [-7.768, -5.201, 25.062], [-8.645, -0.154, 25.068], [-5.564, 0.849, 25.09]]}, "structure_relaxed_in_r2scan": {"lattice_angstrom": [[-8.495, 4.248, 0.0], [-4.247, -8.496, 0.0], [-3.53, 0.911, 42.96]], "species": ["Hf", "Ga", "Ga", "Ga", "Hf", "Hf", "Ga", "P", "Ga", "Hf", "Hf", "Hf", "Hf", "Hf", "Hf", "P", "Hf", "P", "P", "P", "P", "In", "In", "In", "In", "In", "As", "As", "As", "As", "As", "In", "In", "In", "In", "In", "P", "P", "P", "P", "P", "In", "In", "In", "In", "In", "As", "As", "As", "As", "As", "In", "In", "In", "In", "In", "P", "P", "P", "P", "P", "In", "In", "In", "In", "In", "As", "As", "As", "As", "As", "In", "In", "In", "In", "In", "P", "P", "P", "P", "P", "In", "In", "In", "In", "In", "As", "As", "As", "As", "As", "In", "In", "In", "In", "In", "P", "P", "P", "P", "P", "In", "In", "In", "In", "In", "As", "Hf", "As", "As", "As", "As", "As", "Hf", "Hf", "Hf", "Hf", "Hf", "Hf", "Hf", "Ga", "Ga", "Ga", "Hf", "Hf", "Ga", "Ga", "Ga", "Hf", "Hf", "Hf", "Hf", "Hf", "Hf", "Hf", "Hf", "Ga", "Ga", "Ga", "Hf", "Hf", "Ga", "Ga", "Ga", "Hf", "Hf", "Hf", "Hf", "Hf", "Hf", "Hf", "Hf", "Ga", "Ga", "Ga", "Hf", "Hf", "Ga", "Ga", "Ga", "Hf", "Hf", "Hf", "Hf", "Hf", "Hf", "Hf"], "cartesian_positions_angstrom": [[-2.748, -3.096, -17.028], [-5.374, -3.789, -16.811], [-8.688, 2.084, -16.743], [-10.363, -1.513, -16.744], [-7.887, -2.647, -16.187], [-11.772, -3.924, -16.192], [-9.189, -4.966, -16.142], [-5.77, -6.99, -15.869], [-6.542, -0.101, -15.834], [-4.029, 0.877, -15.502], [-3.818, -5.438, -14.76], [-1.537, -1.026, -14.656], [-4.948, -2.128, -14.684], [-9.07, -0.209, -14.636], [-6.799, -4.858, -14.552], [-10.21, -2.595, -14.56], [-6.798, 2.236, -14.504], [-2.745, -3.216, -14.304], [-7.271, -2.298, -13.606], [-8.731, -6.173, -13.375], [-8.644, 1.983, -12.906], [-4.09, -0.123, -12.38], [-4.189, -7.855, -12.443], [-4.47, -4.64, -12.052], [-8.469, -4.008, -11.904], [-8.433, -0.263, -11.663], [-2.021, 0.03, -10.671], [-10.73, -4.149, -10.616], [-6.129, -0.022, -10.516], [-2.282, -4.29, -10.471], [-6.392, -4.256, -10.329], [-6.369, 2.16, -9.023], [-10.638, -2.135, -8.923], [-6.391, -6.481, -8.947], [-6.342, -2.068, -8.902], [-2.118, -2.072, -9.025], [-8.495, -6.372, -7.501], [-8.495, -2.124, -7.501], [-4.247, -6.372, -7.501], [-4.247, -2.124, -7.501], [-8.495, 2.124, -7.501], [-8.495, -4.248, -6.048], [-8.495, 0.0, -6.048], [-4.247, -4.248, -6.048], [-4.247, 0.0, -6.048], [0.0, 0.0, -6.048], [-10.618, -4.248, -4.501], [-10.618, 0.0, -4.501], [-6.371, -4.248, -4.501], [-6.371, 0.0, -4.501], [-2.124, 0.0, -4.501], [-6.371, 2.124, -2.952], [-10.618, -2.124, -2.952], [-6.371, -6.372, -2.952], [-6.371, -2.124, -2.952], [-2.124, -2.124, -2.952], [-8.495, -6.372, -1.5], [-8.495, -2.124, -1.5], [-4.247, -6.372, -1.5], [-4.247, -2.124, -1.5], [-8.495, 2.124, -1.5], [-8.495, -4.248, -0.047], [-8.495, 0.0, -0.047], [-4.247, -4.248, -0.047], [-4.247, 0.0, -0.047], [0.0, 0.0, -0.047], [-10.618, -4.248, 1.5], [-10.618, 0.0, 1.5], [-6.371, -4.248, 1.5], [-6.371, 0.0, 1.5], [-2.124, 0.0, 1.5], [-6.371, 2.124, 3.048], [-10.618, -2.124, 3.048], [-6.371, -6.372, 3.048], [-6.371, -2.124, 3.048], [-2.124, -2.124, 3.048], [-8.495, -6.372, 4.501], [-8.495, -2.124, 4.501], [-4.247, -6.372, 4.501], [-4.247, -2.124, 4.501], [-8.495, 2.124, 4.501], [-8.495, -4.248, 5.954], [-8.495, 0.0, 5.954], [-4.247, -4.248, 5.954], [-4.247, 0.0, 5.954], [0.0, 0.0, 5.954], [-10.618, -4.248, 7.501], [-10.618, 0.0, 7.501], [-6.371, -4.248, 7.501], [-6.371, 0.0, 7.501], [-2.124, 0.0, 7.501], [-6.328, 2.112, 8.989], [-10.669, -2.144, 9.067], [-6.35, -6.371, 9.104], [-6.414, -2.115, 9.07], [-2.051, -2.106, 9.033], [-8.381, 2.319, 10.446], [-4.217, -2.18, 10.436], [-4.294, 1.883, 10.503], [-8.561, -2.21, 10.568], [-4.247, -6.508, 10.6], [-8.578, 0.127, 11.648], [-4.033, -4.322, 11.846], [-4.172, -0.195, 12.049], [-12.521, -4.272, 12.373], [-9.453, -5.387, 12.525], [-1.942, -2.893, 13.106], [-8.53, -2.657, 13.167], [-6.608, -0.871, 13.442], [-5.979, -3.648, 13.604], [-2.63, 1.076, 13.97], [-10.948, -1.815, 14.078], [-7.551, 1.832, 14.749], [-3.661, -3.735, 14.886], [-7.657, -5.109, 14.994], [-10.776, -4.391, 14.946], [-8.887, -0.285, 15.029], [-1.358, -1.146, 14.952], [-5.216, 0.704, 15.111], [-6.28, -2.198, 15.966], [-8.828, -2.917, 16.225], [-3.741, -1.388, 16.37], [-5.383, -4.972, 16.623], [-11.343, -1.634, 16.764], [-2.569, 1.209, 16.749], [-4.247, -8.263, 16.905], [-10.198, 0.873, 17.139], [-5.003, 2.486, 17.185], [-7.599, 1.733, 17.548], [-8.311, -1.302, 18.334], [-5.178, -0.287, 18.372], [-10.407, -3.777, 18.344], [-1.998, -0.92, 18.459], [-7.258, -4.353, 18.422], [-4.208, -3.373, 18.469], [-4.826, -6.55, 19.241], [-3.15, 1.343, 19.544], [-10.875, -1.307, 19.561], [-8.137, 3.459, 19.889], [-9.727, 1.161, 19.984], [-5.538, 2.582, 20.038], [-7.109, 0.3, 20.187], [-8.672, -3.411, 20.547], [-3.615, -1.784, 20.602], [-6.211, -2.397, 20.903], [-6.857, -5.538, 21.698], [-3.788, -4.547, 21.708], [-4.735, 0.492, 21.708], [-9.124, -0.94, 21.75], [-1.561, -0.155, 21.73], [-11.235, -3.421, 21.754], [-7.638, 1.923, 22.512], [-1.738, -2.906, 22.815], [-9.458, -5.529, 22.837], [-6.743, -0.778, 23.233], [-8.281, -3.075, 23.34], [-4.142, -1.655, 23.4], [-5.689, -3.952, 23.594], [-2.97, 0.795, 23.906], [-10.673, -1.83, 23.941], [-4.762, -6.7, 24.15], [-1.168, -1.323, 24.983], [-10.828, -4.604, 25.022], [-3.256, -3.763, 25.0], [-7.772, -5.228, 25.036], [-8.652, -0.18, 25.047], [-5.54, 0.838, 25.047]]}}, {"contact_face": "(10-11)", "contact_strains_percent": [6.7, -4.9], "area_angstrom2": 72.2, "formula": "As20Ga18Hf36In36P22", "electron_barrier_eV": 0.02, "hole_barrier_eV": 0.73, "interface_energy_J_per_m2": -0.33, "rough_electron_barriers_at_the_semiconductors_upper_and_lower_faces_from_the_field_in_its_middle_eV": [-0.25, 0.28], "k_mesh": [4, 4, 1], "largest_force_eV_per_angstrom": 0.115, "relaxation_settled": true, "thickest_mixed_layer_angstrom": 0.7, "contact_atoms": 54, "contact_atoms_over_3.6_angstrom_from_the_semiconductors": 30, "structure_from_the_learned_potential": {"lattice_angstrom": [[-8.495, 0.0, 0.0], [-4.247, -8.496, 0.0], [5.001, 3.477, 43.321]], "species": ["Hf", "Hf", "Ga", "Hf", "Ga", "Ga", "Hf", "Hf", "Hf", "Hf", "P", "P", "P", "Hf", "Hf", "P", "P", "In", "In", "In", "In", "As", "As", "As", "As", "In", "In", "In", "In", "P", "P", "P", "P", "In", "In", "In", "In", "As", "As", "As", "As", "In", "In", "In", "In", "P", "P", "P", "P", "In", "In", "In", "In", "As", "As", "As", "As", "In", "In", "In", "In", "P", "P", "P", "P", "In", "In", "In", "In", "As", "As", "As", "As", "In", "In", "In", "In", "P", "P", "P", "P", "In", "In", "In", "In", "As", "P", "Hf", "Hf", "As", "As", "As", "Hf", "Hf", "Hf", "Ga", "Hf", "Ga", "Hf", "Ga", "Hf", "Hf", "Ga", "Hf", "Ga", "Hf", "Hf", "Ga", "Hf", "Hf", "Ga", "Hf", "Hf", "Ga", "Hf", "Ga", "Hf", "Hf", "Ga", "Hf", "Ga", "Hf", "Hf", "Ga", "Hf", "Hf", "Ga", "Hf", "Hf", "Ga", "Hf", "Ga"], "cartesian_positions_angstrom": [[-4.245, -7.295, -17.4], [-1.901, -2.766, -17.326], [-6.852, -6.454, -16.737], [-5.176, -4.257, -16.72], [-4.272, -1.543, -16.384], [-2.658, -5.242, -16.148], [-7.176, -1.728, -16.055], [-9.577, -7.536, -15.426], [-6.266, -8.835, -15.27], [-8.298, -4.688, -15.023], [-3.699, -8.137, -14.912], [-0.872, -2.461, -14.793], [-5.983, -3.48, -14.4], [-3.226, -3.296, -14.208], [-4.95, -5.975, -14.346], [-7.397, -6.95, -13.977], [-10.569, -5.619, -13.813], [-3.935, -0.777, -12.33], [-8.546, -4.381, -12.1], [-4.2, -7.659, -11.927], [-4.532, -4.5, -11.714], [-10.426, -8.492, -10.784], [-2.058, -0.042, -10.545], [-6.635, -4.229, -10.274], [-10.679, -4.193, -10.495], [-10.573, -6.42, -9.021], [-6.397, -6.463, -8.915], [-6.386, -1.962, -8.973], [-2.108, -2.097, -8.922], [-8.495, -6.372, -7.501], [-4.247, -6.372, -7.501], [-4.247, -2.124, -7.501], [-8.495, -2.124, -7.501], [-8.495, -4.248, -6.048], [-4.247, -4.248, -6.048], [-4.247, 0.0, -6.048], [0.0, 0.0, -6.048], [-10.618, -4.248, -4.501], [-6.371, -4.248, -4.501], [-6.371, 0.0, -4.501], [-2.124, 0.0, -4.501], [-10.618, -6.372, -2.952], [-6.371, -6.372, -2.952], [-6.371, -2.124, -2.952], [-2.124, -2.124, -2.952], [-8.495, -6.372, -1.5], [-4.247, -6.372, -1.5], [-4.247, -2.124, -1.5], [-8.495, -2.124, -1.5], [-8.495, -4.248, -0.047], [-4.247, -4.248, -0.047], [-4.247, 0.0, -0.047], [0.0, 0.0, -0.047], [-10.618, -4.248, 1.5], [-6.371, -4.248, 1.5], [-6.371, 0.0, 1.5], [-2.124, 0.0, 1.5], [-10.618, -6.372, 3.048], [-6.371, -6.372, 3.048], [-6.371, -2.124, 3.048], [-2.124, -2.124, 3.048], [-8.495, -6.372, 4.501], [-4.247, -6.372, 4.501], [-4.247, -2.124, 4.501], [-8.495, -2.124, 4.501], [-8.495, -4.248, 5.954], [-4.247, -4.248, 5.954], [-4.247, 0.0, 5.954], [0.0, 0.0, 5.954], [-10.618, -4.248, 7.501], [-6.371, -4.248, 7.501], [-6.371, 0.0, 7.501], [-2.124, 0.0, 7.501], [-10.712, -6.378, 8.991], [-6.335, -6.375, 9.005], [-6.403, -2.137, 9.088], [-1.994, -2.101, 9.054], [-4.165, -2.128, 10.393], [-8.514, -6.445, 10.346], [-4.293, -6.21, 10.536], [-8.466, -2.056, 10.783], [-9.172, -4.415, 11.662], [-4.644, -0.048, 11.775], [-3.869, -4.036, 12.068], [-12.503, -8.121, 12.211], [-6.069, -1.613, 13.568], [-9.498, -7.284, 14.037], [-8.614, -2.309, 13.851], [-10.561, -5.027, 14.188], [-7.678, -4.83, 14.148], [-4.463, -5.974, 14.74], [-1.808, -0.421, 14.691], [-11.725, -8.149, 15.144], [-5.412, -3.629, 15.079], [-4.381, -0.626, 15.557], [-2.599, -2.845, 15.712], [-6.695, -6.63, 16.001], [-9.623, -6.602, 16.446], [-8.657, -3.963, 16.521], [-6.876, -1.908, 16.75], [-3.444, -5.488, 17.299], [-1.032, -1.018, 17.364], [-6.103, -4.627, 17.838], [-4.318, -2.411, 17.919], [-7.666, -8.312, 18.253], [-10.697, -8.36, 18.364], [-8.598, -5.724, 18.812], [-1.858, -3.564, 18.789], [-5.372, -7.151, 19.396], [-7.69, -2.754, 19.503], [-11.176, -6.358, 20.122], [-4.402, -4.167, 20.142], [-2.319, -1.548, 20.505], [-5.362, -1.596, 20.528], [-8.629, -7.528, 20.868], [-6.913, -5.304, 21.029], [-7.668, -0.396, 21.575], [-9.577, -4.435, 21.662], [-6.094, -8.022, 22.216], [-4.381, -5.785, 22.407], [-3.383, -3.227, 22.681], [-6.42, -3.288, 22.737], [-4.386, -0.675, 23.095], [-10.318, -6.948, 23.108], [-1.074, -2.082, 23.739], [-7.636, -6.163, 23.861], [-6.874, -1.284, 24.453], [-4.376, -7.584, 24.424], [-10.779, -4.963, 24.873], [-5.339, -5.023, 25.057], [-4.317, -2.474, 25.289], [-2.704, -0.16, 25.343]]}, "structure_relaxed_in_r2scan": {"lattice_angstrom": [[-8.495, 0.0, 0.0], [-4.247, -8.496, 0.0], [5.06, 3.364, 43.391]], "species": ["Hf", "Hf", "Ga", "Hf", "Ga", "Ga", "Hf", "Hf", "Hf", "Hf", "P", "P", "P", "Hf", "Hf", "P", "P", "In", "In", "In", "In", "As", "As", "As", "As", "In", "In", "In", "In", "P", "P", "P", "P", "In", "In", "In", "In", "As", "As", "As", "As", "In", "In", "In", "In", "P", "P", "P", "P", "In", "In", "In", "In", "As", "As", "As", "As", "In", "In", "In", "In", "P", "P", "P", "P", "In", "In", "In", "In", "As", "As", "As", "As", "In", "In", "In", "In", "P", "P", "P", "P", "In", "In", "In", "In", "As", "P", "Hf", "Hf", "As", "As", "As", "Hf", "Hf", "Hf", "Ga", "Hf", "Ga", "Hf", "Ga", "Hf", "Hf", "Ga", "Hf", "Ga", "Hf", "Hf", "Ga", "Hf", "Hf", "Ga", "Hf", "Hf", "Ga", "Hf", "Ga", "Hf", "Hf", "Ga", "Hf", "Ga", "Hf", "Hf", "Ga", "Hf", "Hf", "Ga", "Hf", "Hf", "Ga", "Hf", "Ga"], "cartesian_positions_angstrom": [[-4.261, -7.226, -17.496], [-1.958, -2.766, -17.462], [-6.929, -6.434, -16.754], [-5.263, -4.272, -16.773], [-4.311, -1.518, -16.498], [-2.686, -5.219, -16.202], [-7.192, -1.743, -16.093], [-9.584, -7.55, -15.507], [-6.248, -8.806, -15.459], [-8.412, -4.699, -15.052], [-3.734, -8.119, -15.033], [-0.984, -2.449, -14.897], [-6.048, -3.529, -14.439], [-3.382, -3.198, -14.339], [-4.931, -5.983, -14.314], [-7.436, -7.006, -14.048], [-10.672, -5.595, -13.881], [-4.01, -0.765, -12.351], [-8.477, -4.326, -12.125], [-4.197, -7.654, -11.923], [-4.383, -4.322, -11.734], [-10.45, -8.497, -10.739], [-2.088, -0.056, -10.575], [-6.536, -4.238, -10.311], [-10.572, -4.229, -10.443], [-10.579, -6.445, -8.998], [-6.396, -6.478, -8.942], [-6.392, -1.984, -8.972], [-2.105, -2.089, -8.931], [-8.495, -6.372, -7.501], [-4.247, -6.372, -7.501], [-4.247, -2.124, -7.501], [-8.495, -2.124, -7.501], [-8.495, -4.248, -6.048], [-4.247, -4.248, -6.048], [-4.247, 0.0, -6.048], [0.0, 0.0, -6.048], [-10.618, -4.248, -4.501], [-6.371, -4.248, -4.501], [-6.371, 0.0, -4.501], [-2.124, 0.0, -4.501], [-10.618, -6.372, -2.952], [-6.371, -6.372, -2.952], [-6.371, -2.124, -2.952], [-2.124, -2.124, -2.952], [-8.495, -6.372, -1.5], [-4.247, -6.372, -1.5], [-4.247, -2.124, -1.5], [-8.495, -2.124, -1.5], [-8.495, -4.248, -0.047], [-4.247, -4.248, -0.047], [-4.247, 0.0, -0.047], [0.0, 0.0, -0.047], [-10.618, -4.248, 1.5], [-6.371, -4.248, 1.5], [-6.371, 0.0, 1.5], [-2.124, 0.0, 1.5], [-10.618, -6.372, 3.048], [-6.371, -6.372, 3.048], [-6.371, -2.124, 3.048], [-2.124, -2.124, 3.048], [-8.495, -6.372, 4.501], [-4.247, -6.372, 4.501], [-4.247, -2.124, 4.501], [-8.495, -2.124, 4.501], [-8.495, -4.248, 5.954], [-4.247, -4.248, 5.954], [-4.247, 0.0, 5.954], [0.0, 0.0, 5.954], [-10.618, -4.248, 7.501], [-6.371, -4.248, 7.501], [-6.371, 0.0, 7.501], [-2.124, 0.0, 7.501], [-10.738, -6.389, 9.022], [-6.37, -6.375, 9.044], [-6.39, -2.133, 9.086], [-2.034, -2.096, 9.051], [-4.182, -2.08, 10.444], [-8.563, -6.391, 10.408], [-4.311, -6.256, 10.57], [-8.474, -2.026, 10.66], [-9.204, -4.281, 11.68], [-4.579, -0.007, 11.877], [-3.89, -4.052, 12.052], [-12.625, -8.234, 12.223], [-6.105, -1.482, 13.668], [-9.175, -7.145, 14.183], [-8.635, -2.3, 14.056], [-10.599, -5.006, 14.185], [-7.69, -4.79, 14.203], [-4.482, -5.982, 14.725], [-1.73, -0.355, 14.736], [-11.608, -8.032, 15.225], [-5.346, -3.627, 15.089], [-4.365, -0.625, 15.624], [-2.64, -2.892, 15.782], [-6.709, -6.625, 16.014], [-9.609, -6.573, 16.521], [-8.668, -3.977, 16.587], [-6.891, -1.903, 16.682], [-3.452, -5.452, 17.29], [-1.004, -1.057, 17.328], [-6.086, -4.632, 17.85], [-4.373, -2.393, 17.961], [-7.645, -8.297, 18.249], [-10.686, -8.377, 18.359], [-8.55, -5.685, 18.857], [-1.883, -3.558, 18.796], [-5.349, -7.157, 19.401], [-7.704, -2.76, 19.466], [-11.164, -6.367, 20.111], [-4.408, -4.164, 20.148], [-2.31, -1.563, 20.53], [-5.406, -1.609, 20.537], [-8.609, -7.568, 20.84], [-6.892, -5.336, 21.05], [-7.66, -0.385, 21.578], [-9.565, -4.483, 21.658], [-6.094, -8.066, 22.249], [-4.376, -5.803, 22.409], [-3.338, -3.271, 22.702], [-6.431, -3.302, 22.713], [-4.396, -0.739, 23.09], [-10.298, -6.988, 23.078], [-1.052, -2.112, 23.75], [-7.64, -6.217, 23.847], [-6.867, -1.373, 24.479], [-4.314, -7.68, 24.402], [-10.74, -5.023, 24.832], [-5.3, -5.134, 25.085], [-4.275, -2.553, 25.315], [-2.682, -0.201, 25.3]]}}], "notes_on_the_results": {"notes": ["in cells 1 and 2 the two interfaces together are rich in the semiconductor's anions, as the search could choose among a face's endings and add atoms; a real contact with fewer to draw on could have another barrier", "at electron barriers under 0.10 eV the Fermi level is inside r²SCAN's own conduction band, whose electrons may hold the barrier up", "in 1 of its 2 cells the two crystals have mixed, so the interface isn't abrupt: the barrier there is that of the mixed layer found, and not of the contact's own crystal and face, and the interface energy includes the heat of that reaction, as far as this thin cell and short search let it go", "the search could add or remove atoms at the chemical potentials given, as if from a reservoir, and the interface energy includes what that gained; had the two crystals been their only source, with pure elements left over or the alloy's proportions shifted, the same cells would give 0.28 J/m², or less if those elements reacted in turn", "along (001) this ordered alloy is a stack of pure planes, and the search tried only three of each face's four endings, so which parent compound's layer meets the contact, and a surplus of up to a plane, may come from that limit or from only a slight preference"]}, "run_times": ["structure search with the learned potential PET-MAD, 2 runs (132 to 167 atoms): 598 to 782 s each on 16 vCPUs (AMD EPYC, Intel Xeon).", "r²SCAN relaxation in our DFT code, 2 runs (132 to 167 atoms): 325 to 731 s each on 16 vCPUs (AMD EPYC, Intel Xeon).", "r²SCAN single point in our DFT code (167 atoms): 1,122 s on 60 vCPUs (AMD EPYC).", "r²SCAN single point in our DFT code (132 atoms): 318 s on 16 vCPUs (AMD EPYC)."]}